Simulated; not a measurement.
{"formula": "Fe3GaC", "space_group": "R-3m", "property": "optical response and colour of a metal", "method": {"name": "r²SCAN", "program": "dft", "known_error": "In our tests on 21 metals, its reflectance near 633 nm missed the measured one by 4 percentage points in the median, but by 19 to 28 in copper, TiN and AuAl₂, and in an earlier test by 38 in VN."}, "notes": ["The spectrum is that of independent particles, without local fields or spin–orbit coupling. The free electrons' damping isn't calculated, but taken as 0.1 eV. The transitions between bands are smeared by 0.1 eV, and their lifetimes, which would smooth peaks and dips, are left out.", "A reflectance is a flat surface's at normal incidence, and the colour is that of its mirror reflection in daylight. They and ε are means over polarisations. The film is free-standing and has that mean ε, and the sunlight is AM1.5G. The sphere is far smaller than the wavelength, and a value for a range is a mean over photon energy. The dip is the lowest clear local minimum from 390 to 750 nm, and its place is only rough.", "These are the figures of the magnetic order that is given, and can change much with that order. The plasma energy and colour can be far off if the moments are false.", "The lowest plasmon is taken as the first energy at which ε₁ rises through zero with an ε₂ under 2, or under 5 if that zero is sharp. The strongest peak of energy loss can lie far higher. Over 8 eV ε₁ often grazes zero, so the plasmon can be many eV wide, and another zero could have counted. Its energy hasn't been tested against measurement.", "The remaining notes are on the crystal's structure and ground state.", "r²SCAN puts the magnetic metals Cr, Fe and Co too low in energy beside many of their compounds, so one that has been made can seem unstable, most of all where that element is among its competing phases.", "r²SCAN can give a metal moments that are too large, or that the real one lacks, and can choose the wrong order."], "values": {"unscreened_plasma_energy_of_free_electrons_eV": 1.92, "polarisation_of_plasmon_and_onset": "none, as they are those of the mean ε", "lowest_plasmon_eV": 16.9, "interband_onset_eV": null, "reflectance_percent": {"450 nm": 42, "550 nm": 42, "633 nm": 43, "650 nm": 43}, "permittivity_at_633_nm": {"ε1": 6.7, "ε2": 14}, "dip_in_reflectance": {"wavelength_nm": 420, "reflectance_percent": 40}, "interband_ε2": {"0.5 eV": 56, "0.75 eV": 35, "1 eV": 28, "1.25 eV": 20, "1.5 eV": 18, "2 eV": 14, "3 eV": 12, "5 eV": 11}, "colour_CIELAB": {"L*": 71, "a*": 0, "b*": 0, "C*": 0}, "sunlight_absorbed_by_an_opaque_piece_percent": 51, "daylight_through_a_10_nm_film_percent": 30, "width_of_hyperbolic_range_eV": 0.0, "absorption_of_a_small_sphere_in_water_um2_per_um3": {"400 to 700 nm": 12, "700 to 1350 nm": 6.2}, "mean_interband_ε2_from_800_to_2500_nm": 29}, "structure": {"cell": {"a": 5.304, "c": 6.943}, "sites": [["Fe", "9d", 0.5, 0, 0.5], ["Ga", "3b", 0, 0, 0.5], ["C", "3a", 0, 0, 0]], "relaxed_in": "r²SCAN", "starting_structure": "a calculated one, made by putting other elements into a structure from the Materials Project or the Crystallography Open Database and relaxing it with the learned potential PET-OMat"}, "ground_state": {"method": "r²SCAN", "program": "dft", "energy_above_hull_meV_per_atom": 134, "magnetic_order": "antiferromagnetic"}, "notes_on_the_results": {"notes": ["The free electrons' plasma energy is 1.92 eV (1.9 across c and 2.0 along c). The mean ε₁ first rises through zero at 0.77 eV, but with an ε₂ of 35 that is too damped to count as a plasmon. The lowest zero that is sharp, or has little loss, is the plasmon at 16.90 eV.", "Up to 8 eV, the mean ε₂ of the transitions between bands has a local peak of 16 at 3.8 eV. It is already over 1 at 0.3 eV, the lowest energy that is looked at, so no onset is given. A clear window, in which it stays under 1 just above the plasmon, is looked for only where the plasmon lies under 5 eV.", "At 633 nm, depending on the polarisation, it reflects 45% across c and 40% along c, a contrast of 5 points.", "The absorption of a small sphere of it in water has no strong, clear peak between 0.5 and 5 eV, but rises to 47 μm² per μm³ by 5 eV. The sphere's plasmon needs ε₁ near −3.5 and a small ε₂.", "From 0.3 eV, the lowest energy that is looked at, to 0.82 eV, ε₁ is negative for one polarisation and positive for another, and that is the widest of several such stretches. But to count as hyperbolic it has to be larger in size than ε₂ in both, and no such range is 0.05 eV wide. Within that stretch it comes nearest at 0.80 eV, where ε is 2.0 + 41i across c and −1.1 + 20i along c.", "The remaining notes are on the crystal's structure and ground state.", "The crystal's relaxation began in space group Pm-3m with 5 atoms in the primitive cell, and didn't keep that symmetry."]}, "run_times": {"this_property": ["r²SCAN single point with independent-particle optics (10 atoms, 800 k-points, 134 bands, k·p interpolation between the k-points, spin-polarised): 61 s on 16 vCPUs (Intel Xeon)."]}}